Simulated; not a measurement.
{"formula": "Fe4Pt5Zn", "space_group": "P4/mmm", "property": "plasma frequency and Fermi velocity", "method": {"name": "r²SCAN", "program": "The DFT code and BoltzTraP2 26.3.1", "known_error": "In our tests on 28 metals, its plasma frequencies missed the measured ones by 13% in the median and were mostly too high, most of all in the magnets Fe and FeSn, at 1.7 and 2.6 times the measured."}, "notes": ["BoltzTraP2 interpolated the bands from 918 irreducible k-points. The sums over the Fermi surface are at 300 K, without spin–orbit coupling. The plasma frequency is Drude's, unscreened. All electrons are taken to have one mean free path λ, which isn't calculated. Correlations that make electrons heavier are left out.", "These are the figures of the magnetic order that is given, and can change much with that order.", "The remaining notes are on the crystal's structure and ground state.", "r²SCAN puts the magnetic metals Cr, Fe and Co too low in energy beside many of their compounds, so one that has been made can seem unstable, most of all where that element is among its competing phases.", "r²SCAN can give a metal moments that are too large, or that the real one lacks, and can choose the wrong order."], "structure": {"cell": {"a": 2.756, "c": 18.362}, "sites": [["Fe", "2g", 0, 0, 0.1004], ["Fe", "2g", 0, 0, 0.301], ["Pt", "1c", 0.5, 0.5, 0], ["Pt", "2h", 0.5, 0.5, 0.2008], ["Pt", "2h", 0.5, 0.5, 0.4003], ["Zn", "1b", 0, 0, 0.5]], "relaxed_in": "r²SCAN", "starting_structure": "a calculated one from the Alexandria database"}, "values": {"plasma_frequency_eV": 6.47, "rms_fermi_velocity_1e5_m_per_s": 6.36, "resistivity_times_mean_free_path_1e-16_ohm_m2": 8.98, "lowest_plasma_frequency_eV": 6.05, "highest_plasma_frequency_eV": 6.67, "resistivity_times_mean_free_path_along_best_axis_1e-16_ohm_m2": 7.86, "resistivity_times_mean_free_path_along_worst_axis_1e-16_ohm_m2": 12.6, "spin_polarisation_of_current_percent": 43}, "ground_state": {"method": "r²SCAN", "program": "dft", "energy_above_hull_meV_per_atom": 4, "magnetic_order": "ferromagnetic"}, "notes_on_the_results": {"notes": ["The plasma frequency is 6.67 eV in the ab plane and 6.05 along c, with a root mean square of 6.47.", "The resistivity times λ is 7.86 × 10⁻¹⁶ Ω m² in the ab plane and 12.6 along c, with a harmonic mean of 8.98.", "The mean plasma frequency is 5.47 eV for the majority spin and 3.46 eV for the minority spin, which add in squares. In these sums the two spins have 0.13 and 0.42 states per eV and atom, with root-mean-square velocities of 11.1 and 3.88 × 10⁵ m/s. With one relaxation time, the current's spin polarisation is 43%, in favour of the majority spin."]}, "run_times": {"this_property": ["r²SCAN single point with band energies, 10 runs (10 atoms, 676 k-points, spin-polarised): from 19 s (bands at 77 k-points) to 47 s (bands at 320 k-points) on 16 vCPUs (AMD EPYC), summing to 5.0 min.", "BoltzTraP2, band interpolation and Boltzmann transport, 4 runs (10 atoms, 28 bands): from 33 s (392 irreducible k-points) to 47 s (77 irreducible k-points) on 4 vCPUs, summing to 2.8 min.", "Together these used 90 vCPU-minutes."]}}